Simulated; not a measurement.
{"formula": "Mg2Cu3Ga4", "space_group": "Fmmm", "property": "relaxed structure and formation energy", "method": {"name": "r²SCAN", "program": "dft", "known_error": "On alloys and other crystals with few anions or none in our tests, it missed measured formation enthalpies by 0.05 eV per atom and volumes by 1.5% on average. Its competing phases and elements may have used any of our builds. Put on one zero, their energies agreed within 0.13 meV per atom in nine of ten, but about one magnetic run in fifty ended in another state."}, "notes": ["A learned potential took the relaxation's first steps, and DFT finished it. No distortion of lower symmetry was looked for, except any that an order of spins or orbitals brings, so the crystal may be unstable against one.", "The hull is built from a list of measured and predicted phases of these elements, in the same method. Most of those were relaxed by a learned potential and then loosely by DFT, which in a few left the potential's cell as it was.", "In our tests the cohesive energies of 22 transition metals missed by 0.4 eV per atom on average, and a compound carries its elements' errors in proportion.", "The states at the Fermi level are averaged over about 0.1 eV.", "A label such as Cu1 counts that element's sites, in the structure's order.", "The formation energy is relative to hcp Mg, fcc Cu and α-Ga.", "Our list of phases has no other structure of this formula, so none was compared."], "structure": {"cell": {"a": 5.277, "b": 8.464, "c": 12.397}, "sites": [["Mg", "8i", 0, 0, 0.3797], ["Cu", "4a", 0, 0, 0], ["Cu", "8e", 0.25, 0.25, 0], ["Ga", "16m", 0, 0.165, 0.1665]], "relaxed_in": "r²SCAN", "before_relaxation": {"source": "a calculated one from the Alexandria database", "space_group": "Fmmm", "cell": {"a": 5.224, "b": 8.792, "c": 12.507}, "sites": [["Mg", "8i", 0, 0, 0.3794], ["Cu", "4a", 0, 0, 0], ["Cu", "8e", 0.25, 0.25, 0], ["Ga", "16m", 0, 0.1612, 0.1694]]}}, "values": {"formation_energy_eV_per_atom": -0.151, "energy_above_hull_meV_per_atom": 41, "cohesive_energy_eV_per_atom": 3.09, "band_gap_eV": 0.0, "states_at_fermi_level_per_eV_per_atom": 0.35, "unenhanced_sommerfeld_coefficient_mJ_per_K2_per_mol_of_atoms": 0.82, "density_g_per_cm3": 6.22, "volume_Å3_per_atom": 15.38, "magnetic_order": "none", "dimensions_of_bonding": 3, "is_polar": false, "nearest_neighbours_Å": {"Cu–Cu": 2.49, "Cu–Ga": 2.49, "Mg–Ga": 2.89}, "neighbours": {"Mg": "8 Ga (2 at 2.89, 2 at 2.99 and 4 at 3.04 Å), 6 Cu (4 at 2.91 and 2 at 3.03 Å) and 1 Mg at 2.98 Å", "Cu1": "4 Ga at 2.49 Å, 4 Cu at 2.49 Å and 4 Mg at 3.03 Å [icosahedron]", "Cu2": "4 Cu (2 at 2.49 and 2 at 2.64 Å), 4 Ga at 2.55 Å and 4 Mg at 2.91 Å [icosahedron]", "Ga": "3 Cu (1 at 2.49 and 2 at 2.55 Å), 4 Ga (1 at 2.52, 1 at 2.79 and 2 at 3.01 Å) and 4 Mg (1 at 2.89, 1 at 2.99 and 2 at 3.04 Å)"}, "lowest_mixture_of_other_formulas": [{"formula": "MgCuGa2", "space_group": "Cmcm", "share_of_atoms": 0.556, "formation_energy_eV_per_atom": -0.187, "structure_is_by_analogy": true}, {"formula": "Mg2Cu6Ga5", "space_group": "Pm-3", "share_of_atoms": 0.361, "formation_energy_eV_per_atom": -0.191, "structure_is_from": "the Materials Project"}, {"formula": "MgCuGa", "space_group": "Cmcm", "share_of_atoms": 0.083, "formation_energy_eV_per_atom": -0.224, "structure_is_from": "our own calculations"}], "energy_above_that_mixture_meV_per_atom": 41}, "notes_on_the_results": {"notes": ["The relaxed crystal is itself among the listed phases, one from Alexandria.", "No lower state came from starting with parallel spins."]}, "run_times": {"relaxation_and_ground_state": ["The learned potential PET-MAD, first guess at the structure, which DFT may not use (9 atoms): 16 s on 4 vCPUs (AMD EPYC).", "r²SCAN single point, 5 runs (9 atoms): from 8 s (245 k-points, light settings) to 22 s (720 k-points) on 4 vCPUs (AMD EPYC), summing to 67 s.", "r²SCAN relaxation, 2 runs (9 atoms): 11 s (252 k-points, 7 steps) and 16 s (720 k-points, 5 steps) on 16 vCPUs (AMD EPYC).", "r²SCAN single point with band energies (9 atoms, 384 k-points, bands at 254 k-points): 12 s on 16 vCPUs (AMD EPYC).", "Together these used 16 vCPU-minutes."]}}